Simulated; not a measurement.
{"formula": "BaCaMgAsP", "space_group": "Cmc2_1", "property": "point defect", "of": {"defect": "La on Ba's site"}, "method": {"name": "HSE06 supercell at one k-point, with the atoms held where r²SCAN+rVV10 left them after a search in PBEsol, and corrected for its size", "program": "VASP 6.6.1, with our DFT code for the band gap and the permittivities, and pydefect 0.10.1 for the correction"}, "notes": ["Charges from +1 to −1 were calculated, in a supercell of 50 atoms whose images lie 11.3 Å apart. There, at one mean-value k-point, away from Γ, VASP relaxed ten defect structures with PBEsol, and then, with r²SCAN+rVV10, the best at each charge that the defect held. A relaxation stops, often at its first step in the second functional, once it is predicted to gain under 4 meV more in the first or 8 meV in the second, and that gain is counted. One that runs out of steps may have up to 50 meV left. The size correction (after Kumagai and Oba) uses a static permittivity of 14.7 to 17.4 by axis.", "Only the nearest neighbours are listed, so longer bonds may be left out.", "A shallow level's depth isn't the hybrid's own, since the model takes its mass and permittivity from the study in r²SCAN."], "caution": "Some of these results are doubtful; see the notes after them.", "structure": {"cell": {"a": 4.394, "b": 17.381, "c": 7.118}, "sites": [["Ba", "4a", 0, 0.2018, 0], ["Ca", "4a", 0, 0.0287, 0.309], ["Mg", "4a", 0, 0.4066, 0.1412], ["As", "4a", 0, 0.4443, 0.5171], ["P", "4a", 0, 0.1613, 0.5511]], "relaxed_in": "r²SCAN+rVV10", "starting_structure": "a calculated one from the Open Quantum Materials Database"}, "values": {"host_band_gap_eV": 1.31, "stable_charges": [1, 0], "further_charges_may_be_stable": true, "transition_levels": [{"charges": "+1/0", "above_valence_band_eV": 1.29, "below_conduction_band_eV": 0.02, "kind": "shallow donor"}]}, "ground_state": {"method": "r²SCAN+rVV10", "program": "our DFT code", "energy_above_hull_meV_per_atom": 4, "magnetic_order": "none"}, "notes_on_the_results": {"notes": ["VASP then ran HSE06 on two of the defect's structures and on the perfect cell, with the atoms held. Those are the states that were stable in r²SCAN or might become so, with any other spin that lay lowest in PBEsol but that neither of the two could hold, and the hybrid hasn't tested any other charge. The valence-band top is the perfect cell's highest level, moved by r²SCAN's step from its k-point to the true top, and the gap of 1.3 eV is HSE06's by our DFT code.", "As the Fermi level rises through the gap, the defect's charge goes from +1 to 0. (+1/0) is shallow: no deeper state of its electron was found, and a hydrogen-like model with a calculated band mass of 0.36 free-electron masses binds it by roughly 0.019 eV. No negative state was found to be stable in the gap.", "Counting from the valence-band top, the study from r²SCAN+rVV10's energies, in the same gap, has (+1/0) shallow, about 0.019 eV from the conduction-band bottom by a hydrogen-like model.", "At a charge of +1, it has 3 P at 2.97 to 3.13 Å, 2 As at 3.21 Å, 3 Mg at 3.74 to 3.77 Å and 1 Ca at 3.75 Å, where Ba had 3 P at 3.26 Å, 2 As at 3.36 Å, 3 Mg at 3.70 to 3.86 Å and 1 Ca at 3.73 Å.", "Where La has a partly filled d or f shell, its levels are less sure, since its structures and spins come from semilocal functionals, and a hybrid too can misplace such a shell. At a charge of −1 the extra electrons spread widely from each of the search's usual starting structures that settled in PBEsol, whose conduction band lies too low. So four distorted starting structures were relaxed again at a k-point where that band lies 0.25 eV higher. None gave a settled structure with those electrons localised in the gap. A DX centre isn't ruled out.", "The remaining notes are on the crystal's structure and ground state.", "At its size, the gap in r²SCAN+rVV10 is typically 20 to 40% too narrow, by our tests, and can be under half the real one."], "on_the_method": {"known_error": "Twenty donors' levels were 0.13 eV from measured ones on average, but the eight deeper than 0.1 eV were 0.3 off and the worst 1.2."}}, "run_times": {"this_property": ["Our DFT code, r²SCAN single point, 2 runs (10 atoms): 15 s (40 k-points) and 27 s (162 k-points) on 4 vCPUs (AMD EPYC).", "Our DFT code, r²SCAN single point with band energies, 2 runs (10 atoms, 40 k-points): 12 s (bands at 8 k-points) and 29 s (bands at 63 k-points) on 4 vCPUs (AMD EPYC).", "Our DFT code, HSE06 single point with band energies (10 atoms, 48 k-points, bands at 2 k-points): 2.2 min on 16 vCPUs (Intel Xeon).", "Our DFT code, r²SCAN single point with band energies (10 atoms, 80 k-points, bands at 4 k-points): 15 s on 4 vCPUs (Intel Xeon).", "Our DFT code, r²SCAN DFPT Γ-point phonons, permittivity and Born charges with their ground state (10 atoms, 120 k-points, further k-points of its own for the field's response): 2.9 min on 16 vCPUs (Intel Xeon).", "pydefect, finite-size charge corrections, 10 runs: 2 to 3 s each on 4 vCPUs, summing to 24 s.", "Its runs, timed or not, include those on the perfect crystal, and the semilocal search for the defect's structures."]}}